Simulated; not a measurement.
{"formula": "Sr4IrGe", "space_group": "C2/c", "property": "magnetic moments under pressure", "method": {"name": "r²SCAN, from cells of slightly less and more volume with the shape and atoms relaxed, at 0 K", "program": "dft", "known_error": "In our tests of r²SCAN on three strongly magnetic metals, the net moment's fall with pressure was within 12% of the measured one in two of them, but three times too small in YFe₂, and in 29 crystals whose d ln m/d ln V was 1 or more, another meta-GGA found no magnetic order in half, and typically differed by a factor of two in the rest."}, "notes": ["The values leave out spin–orbit coupling."], "caution": "Some of these results are doubtful; see the notes after them.", "structure": {"cell": {"a": 9.747, "b": 14.244, "c": 6.842, "beta": 121.89}, "sites": [["Sr", "8f", 0.1203, 0.1724, 0.0835], ["Sr", "8f", 0.2076, 0.4414, 0.2799], ["Ir", "4e", 0, 0.0013, 0.25], ["Ge", "4e", 0, 0.6366, 0.25]], "relaxed_in": "r²SCAN", "starting_structure": "a guess, made by putting other elements into a known structure and scaling its cell"}, "values": {"log_moment_slope_with_log_volume": -1.53, "hydrostatic_bulk_modulus_GPa": 26.9}, "ground_state": {"method": "r²SCAN", "program": "dft", "energy_above_hull_meV_per_atom": 86, "magnetic_order": "ferromagnetic", "kind_of_order_is_decided_in_this_method": false}, "notes_on_the_results": {"notes": ["With 2% less and more volume (steps of 0.02 in ln V), and the shape and atoms relaxed, in the same magnetic order, the pressure changes by +0.56 and −0.52 GPa, which is a bulk modulus of 26.9 GPa. Each 1% of volume changes a by 0.36%, b by 0.34% and c by 0.48%, and the angles too.", "The integral of the spin density's size, which is 0.10 μB per atom, changes by +2.96% when squeezed and by −3.18% when stretched, so d ln m/d ln V is −1.53. The net moment changes by +0.021 and −0.022 μB per formula unit.", "Its elastic constants didn't settle whether the structure is mechanically stable, and these results are for it with its symmetry kept.", "The remaining notes are on the crystal's structure and ground state.", "The magnetic order is undecided, since a rougher run with opposed spins, which are slight within the atomic spheres, ended near or below parallel spins and wasn't followed up. DFT often gives a metal weak moments that the real one lacks, so this one's may not be real."]}, "run_times": {"this_property": ["r²SCAN relaxation in a fixed cell, 7 runs (12 atoms, 240 k-points, spin-polarised): from 42 s (3 steps) to 2.1 min (4 steps) on 16 vCPUs, summing to 9.6 min."]}}